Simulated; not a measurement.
{"formula": "ZnCr3(SO4)6", "space_group": "R3", "property": "surface energy and work function", "of": {"face": "(0 0 0 1)", "terminations": ["Cr, with 3 O at 0.42 Å beneath it as cut", "Zn, with 3 O at 0.31 Å beneath it as cut"]}, "method": {"name": "r²SCAN on a slab", "program": "dft", "known_error": "In our r²SCAN tests on four faces of Fe and Ni, work functions were 0.25 to 1.0 eV too low, and Fe's mean surface energy matched measurement; other magnets' are untested."}, "notes": ["The slab was started in the crystal's magnetic order, and no other was tried at the face.", "The surface stress is rough: in our test on one face of a metal, it went from 0.8 to 1.9 N/m with the mesh and the thickness.", "The moments are sizes, for each element's outermost atoms, however deep those lie. Each is within a sphere whose radius is about 0.4 of its atom's shortest bond, so a change in that bond at the face changes the value by that alone.", "The cut breaks 5.2 Cr–O (1.93 Å) and 5.2 Zn–O (2.07 Å) bonds per nm², for the two new faces together.", "The slab's two sides differ, so its energy and stress are their means, and any pair of numbers is in the order of the terminations.", "The slab's atoms weren't shaken in DFT, so any distortion that orders the orbitals at the face may have been missed. In our tests with a U on six faces whose ions have a choice of orbitals, shaking lowered two surface energies, by 12 and 23%.", "The slab is bare and stoichiometric. A learned potential (PET-OMat) chose its cut and starting positions, from which r²SCAN relaxed it, with its middle held. A reconstruction may have been missed, and no other thickness was tried.", "The remaining notes are on the crystal's structure and ground state.", "Without a U, r²SCAN can turn an insulating oxide or halide with moments into a metal.", "r²SCAN can give a metal moments that are too large, or that the real one lacks, and can choose the wrong order."], "caution": "Some of these results are doubtful; see the notes after them.", "structure": {"cell": {"a": 8.151, "c": 22.067}, "sites": [["Zn", "3a", 0, 0, -0.002], ["Cr", "3a", 0, 0, 0.2072], ["Cr", "3a", 0, 0, 0.4945], ["Cr", "3a", 0, 0, 0.7009], ["S", "9b", 0.0013, 0.7103, 0.1007], ["S", "9b", 0.0534, 0.3782, 0.2681], ["O", "9b", 0.0459, 0.8318, 0.4442], ["O", "9b", 0.084, 0.8593, 0.751], ["O", "9b", 0.0872, 0.8525, 0.0535], ["O", "9b", 0.1425, 0.6863, 0.8251], ["O", "9b", 0.1503, 0.4622, 0.2103], ["O", "9b", 0.1616, 0.4673, 0.9299], ["O", "9b", 0.1853, 0.4255, 0.6132], ["O", "9b", 0.1982, 0.4437, 0.3175]], "relaxed_in": "r²SCAN", "starting_structure": "a calculated one from the Materials Project", "slab": {"atoms": 68, "thickness_A": 14.7, "surface_cell": {"a": 8.15, "b": 8.15, "gamma": 120.0}}}, "values": {"mean_surface_energy_J_per_m2": 0.83, "work_function_eV": [7.33, 8.14], "mean_tensile_surface_stress_averaged_over_directions_N_per_m": -0.4, "outer_atoms_move_out_from_slab_middle_A": [{"Cr": -0.73}, {"Zn": -0.91}], "moment_within_spheres_of_topmost_atoms_μB": [{"Cr": 2.28}, {"Cr": 1.97}], "their_moment_within_spheres_in_the_crystal_μB": [{"Cr": 2.16}, {"Cr": 2.35}]}, "ground_state": {"method": "r²SCAN", "program": "dft", "energy_above_hull_meV_per_atom": 12, "magnetic_order": "ferromagnetic"}, "notes_on_the_results": {"notes": ["In r²SCAN+U (U = 1 eV on Cr) the crystal is a metal. Here it's relaxed and cut without the U, which our slabs keep only for closed shells, or for magnets with a clear gap. The slab's d or f electrons may still have settled in other orbitals than the crystal's, which isn't checked directly.", "The remaining notes are on the crystal's structure and ground state.", "The ground state's Fermi level lies about 0.1 eV below a gap of about 2.5 eV, with 1 hole between them for every 34 atoms. A functional without exact exchange, or a high symmetry, can spread out a carrier that the real crystal traps."]}, "run_times": {"this_property": ["The learned potential PET-OMat, first guess at the structure, which DFT may not use (34 atoms): 13 s on 4 vCPUs (AMD EPYC).", "The learned potential PET-OMat, screening and relaxations of candidate slabs, 4 runs: from 2.6 min (at most 96 atoms, 1 face) to 16 min (at most 200 atoms, 10 faces) on 16 vCPUs (AMD EPYC), summing to 26 min.", "r²SCAN relaxation in a fixed cell, 3 runs (68 atoms, 25 k-points, spin-polarised, cell with vacuum): from 2.0 min (9 steps) to 6.0 min (13 steps) on 16 vCPUs (AMD EPYC), summing to 11 min.", "r²SCAN single point, 6 runs (spin-polarised): from 60 s (68 atoms, 49 k-points, cell with vacuum) to 4.4 min (34 atoms, 441 k-points) on 16 vCPUs (AMD EPYC), summing to 19 min.", "Together these used 15 vCPU-hours.", "These runs were for 3 cuts of its faces together."]}}